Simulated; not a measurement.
{"formula": "Rb2TbTmTe4", "space_group": "P2/m", "property": "relaxed structure and formation energy", "method": {"name": "r²SCAN+rVV10", "program": "our DFT code"}, "notes": ["A learned potential took the relaxation's first steps, and DFT finished it. No distortion of lower symmetry was looked for, except any that an order of spins or orbitals brings, so the crystal may be unstable against one.", "The hull is built from a list of measured and predicted phases of these elements, in the same method. Most of those were relaxed by a learned potential and then loosely by DFT, which in a few left the potential's cell as it was.", "A label such as Rb1 counts that element's sites, in the structure's order.", "The formation energy is relative to bcc Rb, hcp Tb (taken without spin, though weak 5d moments would lower that metal by about 20 meV per atom in r²SCAN with 4f frozen), hcp Tm (taken without spin, though weak 5d moments would lower that metal by about 25 meV per atom in r²SCAN with 4f frozen) and trigonal Te.", "Our list of phases has no other structure of this formula, so none was compared.", "Tb and Tm are calculated as trivalent, with their 4f electrons held in the core, so those moments and levels are left out. Their PAW files are pslibrary's, regenerated with an added f projector that was set by agreement with VASP.", "Holding 4f in the core leaves false steps in formation energy from one lanthanide to the next. The energy above the hull mostly cancels these steps. A frozen 4f shell overstates the lanthanides' contraction. In our r²SCAN tests against measured cells, insulators' volumes were typically 2% too large with Pr or Nd and 1 to 2% too small with Dy to Tm, against 0.5% too large with Y, La or Lu. Tm's empty 4f level may really lie below the conduction band, and narrow the gap.", "The gap in r²SCAN+rVV10 is typically 20 to 30% too narrow, by our tests."], "structure": {"cell": {"a": 7.728, "b": 4.461, "c": 8.816, "beta": 106.98}, "sites": [["Rb", "1a", 0, 0, 0], ["Rb", "1e", 0.5, 0.5, 0], ["Tb", "1f", 0, 0.5, 0.5], ["Tm", "1g", 0.5, 0, 0.5], ["Te", "2m", 0.2375, 0, 0.7016], ["Te", "2n", 0.2703, 0.5, 0.3002]], "relaxed_in": "r²SCAN+rVV10", "before_relaxation": {"source": "a calculated one from the Alexandria database", "space_group": "P2/m", "cell": {"a": 7.816, "b": 4.513, "c": 8.937, "beta": 106.94}, "sites": [["Rb", "1a", 0, 0, 0], ["Rb", "1e", 0.5, 0.5, 0], ["Tb", "1f", 0, 0.5, 0.5], ["Tm", "1g", 0.5, 0, 0.5], ["Te", "2m", 0.2364, 0, 0.6992], ["Te", "2n", 0.271, 0.5, 0.3024]]}}, "values": {"formation_energy_eV_per_atom": -1.639, "energy_above_hull_meV_per_atom": 0, "band_gap_eV": 1.58, "gap_is_direct": true, "least_direct_gap_eV": 1.58, "density_g_per_cm3": 5.77, "volume_Å3_per_atom": 36.33, "magnetic_order_without_4f_moments": "none", "dimensions_of_bonding": 3, "is_polar": false, "nearest_neighbours_Å": {"Tm–Te": 3.06, "Tb–Te": 3.1, "Rb–Te": 3.59}, "neighbours": {"Rb1": "6 Te at 3.62 Å [RbTe₆ octahedron, angles 76 to 104°]", "Rb2": "6 Te at 3.59 Å [RbTe₆ octahedron, angles 76 to 104°]", "Tb": "6 Te at 3.10 Å [TbTe₆ octahedron, angles 87 to 93°]", "Tm": "6 Te (2 at 3.06 and 4 at 3.07 Å) [TmTe₆ octahedron, angles 87 to 93°]", "Te1": "1 Tm at 3.06 Å, 2 Tb at 3.10 Å and 3 Rb (2 at 3.59 and 1 at 3.62 Å)", "Te2": "2 Tm at 3.07 Å, 1 Tb at 3.10 Å and 3 Rb (1 at 3.59 and 2 at 3.62 Å)"}, "lowest_mixture_of_other_formulas": [{"formula": "RbTbTe2", "space_group": "R-3m", "share_of_atoms": 0.5, "formation_energy_eV_per_atom": -1.657, "structure_is_by_analogy": true}, {"formula": "RbTmTe2", "space_group": "R-3m", "share_of_atoms": 0.5, "formation_energy_eV_per_atom": -1.62, "structure_is_by_analogy": true}], "energy_above_that_mixture_meV_per_atom": 0}, "notes_on_the_results": {"notes": ["Through its 6 Te, Tb shares edges with 2 Tb and 4 Tm. Through its 6 Te, Tm shares edges with 4 Tb and 2 Tm. That count leaves out Rb.", "No moments survive from a start with parallel spins.", "The band gap is direct, at Γ. The conduction bands are as low at the zone-boundary point k = (0.5, 0.5, −0.5), to within 0.01 eV. The calculation leaves out spin–orbit coupling, which may narrow its gap. In our tests on 257 tellurides, it took 0.2 eV off the gap in the median, and up to 0.6. Here k is in the reciprocal axes of the conventional cell.", "A further run with spin–orbit coupling gave no result, since in it the electrons did not reach self-consistency."], "on_the_method": {"known_error": "On compounds with a large volume per atom in our tests, it missed measured formation enthalpies by 0.06 eV per atom and volumes by 1.7% on average. Its competing phases and elements may have used any of our builds. Put on one zero, their energies agreed within 0.13 meV per atom in nine of ten, but about one magnetic run in fifty ended in another state."}}, "run_times": {"relaxation_and_ground_state": ["The learned potential PET-OMat, first guess at the structure, which DFT may not use (8 atoms): 14 s on 4 vCPUs (AMD EPYC).", "Our DFT code, r²SCAN+rVV10 single point (8 atoms, 32 k-points, spin-polarised): 25 s on 4 vCPUs (Intel Xeon).", "Our DFT code, r²SCAN+rVV10 relaxation (8 atoms, 32 k-points, 5 steps): 39 s on 4 vCPUs (Intel Xeon).", "Our DFT code, r²SCAN+rVV10 relaxation (8 atoms, 140 k-points, 4 steps): 6 s on 16 vCPUs (AMD EPYC).", "Our DFT code, r²SCAN+rVV10 single point with band energies (8 atoms, 32 k-points, bands at 96 k-points): 10 s on 16 vCPUs (Intel Xeon).", "Our DFT code, r²SCAN+rVV10 single point with band energies (8 atoms, 32 k-points, bands at 21 k-points): 14 s on 4 vCPUs (Intel Xeon)."]}}